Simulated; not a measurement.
{"formula": "Na2LaPuS4", "space_group": "P2/m", "property": "effective masses", "method": {"name": "r²SCAN without spin–orbit coupling or phonons, as the bare bands' conductivity masses, averaged over each edge's carriers at 300 K", "program": "The DFT code and BoltzTraP2 26.3.1"}, "notes": ["A carrier's mass is the harmonic mean over directions.", "The distance to the next band is the least at one k-point, among the states within 0.1 eV of the edge.", "A density-of-states mass is that of one band with both spins which would hold as many carriers.", "The moments are held in their order, which a real crystal may have lost at 300 K. Another order, even of nearly the same energy, can halve or double a heavy mass.", "Values are capped at 50 mₑ. A heavier mass is only rough, and the interpolation's noise can make it far too light.", "In reality an actinide's 5f bands are much changed by spin–orbit coupling and by correlation, which are left out, so the figures for any edge that is made of them are only a rough guide.", "Coordinates of k are in the reciprocal axes of the conventional cell.", "The remaining notes are on the crystal's structure and ground state.", "A partly filled 5f shell has several states in r²SCAN, and a calculation can end in one that is up to 0.1 eV per atom above the lowest, with another gap and another ranking of the magnetic orders.", "r²SCAN puts the filled 5f levels of plutonium too high and the empty ones too low, so the real gap may be much wider than r²SCAN's.", "With spin–orbit coupling a gap in r²SCAN is usually too narrow, so it needn't be nearer the real one than the gap without.", "r²SCAN can choose the wrong magnetic order, or give one to a crystal that really has none."], "caution": "Some of these results are doubtful; see the notes after them.", "structure": {"cell": {"a": 7.027, "b": 4.173, "c": 7.186, "beta": 110.04}, "sites": [["Na", "1a", 0, 0, 0], ["Na", "1f", 0, 0.5, 0.5], ["La", "1e", 0.5, 0.5, 0], ["Pu", "1g", 0.5, 0, 0.5], ["S", "2m", 0.2643, 0, 0.7481], ["S", "2n", 0.2679, 0.5, 0.263]], "relaxed_in": "r²SCAN", "starting_structure": "a calculated one from the Alexandria database"}, "values": {"electron_mass_mₑ": 9.2, "electron_masses_by_direction_mₑ": {"along b": 3.4, "at 8° from c": 49, "at 8° from the normal to the bc plane": "over 50"}, "electron_density_of_states_mass_mₑ": 8.7, "effective_density_of_conduction_states_at_300_K_per_cm3": 6.4e+20, "conduction_bottom_at": "zone-boundary point k = (0.5, 0.5, 0)", "distance_to_the_next_conduction_band_of_its_spin_eV": 0.15, "distance_to_the_conduction_bottom_of_the_other_spin_eV": 0.87, "hole_mass_mₑ": 3.6, "hole_masses_by_direction_mₑ": {"along b": 1.5, "along c": 6.6, "normal to the bc plane": "over 50"}, "hole_density_of_states_mass_mₑ": 4.3, "effective_density_of_valence_states_at_300_K_per_cm3": 2.2e+20, "valence_top_at": "Γ", "distance_to_the_next_valence_band_of_its_spin_eV": 0.0, "distance_to_the_valence_top_of_the_other_spin_eV": 1.57}, "ground_state": {"method": "r²SCAN", "program": "dft", "energy_above_hull_meV_per_atom": 3, "magnetic_order": "ferromagnetic", "kind_of_order_is_decided_in_this_method": false}, "notes_on_the_results": {"notes": ["Electrons, whose edge lies at the zone-boundary point k = (0.5, 0.5, 0): 3.36 mₑ along b, 49.0 at 8° from c and 110 at 8° from the normal to the bc plane, with a harmonic mean of 9.17. Their density-of-states mass, that of one band with both spins which would hold as many carriers as all their valleys do, is 8.68 mₑ. At the edge's own wavevector, the next band of its spin lies 0.24 eV higher. Among the states within 0.1 eV of the edge, that vertical distance falls to about 0.15 eV. The other spin's edge lies about 0.87 eV higher.", "Holes, whose edge lies at Γ: 1.49 mₑ along b, 6.59 along c and 53 normal to the bc plane, with a harmonic mean of 3.57. Their density-of-states mass, that of one band with both spins which would hold as many carriers as all their valleys do, is 4.28 mₑ. At the edge's own wavevector, the next band of its spin lies 0.18 eV lower. Among the states within 0.1 eV of the edge, that vertical distance falls to zero. The other spin's edge lies about 1.57 eV lower.", "HSE06 puts the conduction bottom at zone-boundary point k = (0.5, 0.5, −0.5), so the electrons' masses may differ from these.", "The gap of these bands, 0.76 eV, is well under HSE06's, 2.20, so their edges may be other states than the real ones, or have other shapes.", "The remaining notes are on the crystal's structure and ground state.", "The ground state's moments on plutonium are the spins alone, without the orbital moments that spin–orbit coupling brings. The real moments on plutonium, and their order, may be quite different, or they may vanish.", "The magnetic order is undecided, since the lowest states are too close to rank with confidence.", "The gap depends on the order: in r²SCAN and on the same k-points, another state, with opposed spins and no net moment, has a gap that is 0.23 eV wider."], "on_the_method": {"known_error": "We have no test on magnets or on bands as narrow as its electrons' and holes', whose masses depend strongly on the functional, and whose real carriers often hop as small polarons."}}, "run_times": {"this_property": ["r²SCAN single point with band energies, 5 runs (8 atoms, 210 k-points, spin-polarised): from 30 s (bands at 254 k-points) to 73 s (bands at 298 k-points) on 16 vCPUs (Intel Xeon), summing to 4.2 min.", "BoltzTraP2, band interpolation and Boltzmann transport (8 atoms, 5 bands, 590 irreducible k-points): 7 s on 4 vCPUs (AMD EPYC).", "Together these used 67 vCPU-minutes."]}}